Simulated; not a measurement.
{"formula": "Cd5SeS4", "space_group": "R3m", "property": "point defect", "of": {"defect": "S on Se's site"}, "method": {"name": "r²SCAN+rVV10 supercell at one k-point, searched from several starting structures in PBEsol, corrected for its size, and set against HSE06's band edges", "program": "VASP 6.6.1, with our DFT code for the band edges and the permittivity, and pydefect 0.10.1 for the correction", "known_error": "This sort of defect wasn't checked systematically, but donors' levels deeper than 0.1 eV were 0.4 eV from measured ones on average, and anion vacancies' 0.6 eV; formation energies were 0.5 eV off for Schottky and Frenkel pairs, nearly all in halides, and a like calculation of neutral oxygen vacancies was 0.8 eV off."}, "notes": ["Charges from +2 to −2 were calculated, in a supercell of 70 atoms whose images lie 11.0 Å apart. There, at one k-point, VASP relaxed 15 defect structures with PBEsol, and then, with r²SCAN+rVV10, the best at each charge that the defect held. A relaxation stops, often at its first step in the second functional, once it is predicted to gain under 4 meV more in the first or 8 meV in the second, and that gain is counted. One that runs out of steps may have up to 50 meV left. The size correction (after Kumagai and Oba) uses a static permittivity of 9.1 to 9.2 by axis.", "The remaining notes are on the crystal's structure and ground state.", "The gap in r²SCAN+rVV10 is typically 20 to 30% too narrow, by our tests."], "caution": "Some of these results are doubtful; see the notes after them.", "structure": {"cell": {"a": 4.171, "c": 51.133}, "sites": [["Cd", "3a", 0, 0, 0], ["Cd", "3a", 0, 0, 0.1965], ["Cd", "3a", 0, 0, 0.3987], ["Cd", "3a", 0, 0, 0.5955], ["Cd", "3a", 0, 0, 0.7976], ["Se", "3a", 0, 0, 0.6471], ["S", "3a", 0, 0, 0.0494], ["S", "3a", 0, 0, 0.2461], ["S", "3a", 0, 0, 0.4483], ["S", "3a", 0, 0, 0.8472]], "relaxed_in": "r²SCAN+rVV10", "starting_structure": "a calculated one from the Alexandria database"}, "values": {"host_band_gap_eV": 1.71, "stable_charges": [0], "transition_levels": [], "formation_energy_with_fermi_level_at_valence_band_top_eV": {"+1": 0.29, "0": -0.08}, "formation_energy_with_fermi_level_in_mid_gap_eV": -0.08, "growth_for_these_energies": {"favours_the_defect": "most", "chemical_potentials_from_elements_at_0_K_eV": {"S": -0.12, "Se": 0.0}, "in_equilibrium_with": ["the phases into which the crystal would decompose, in its place", "solid CdS from the Materials Project"]}}, "ground_state": {"method": "r²SCAN+rVV10", "program": "our DFT code", "energy_above_hull_meV_per_atom": 7, "magnetic_order": "none"}, "notes_on_the_results": {"notes": ["Aligned by the mean electrostatic potential, HSE06's valence-band top lies 0.30 eV below r²SCAN+rVV10's, and its conduction-band bottom 0.26 eV above r²SCAN+rVV10's, whose gap is 1.15 eV with the supercell's settings. Unless it is said below, a deep level stays put while those edges move, so its depth changes by that edge's shift.", "The defect is neutral at every Fermi level, with no level in the gap. No positive state was found to be stable in the gap (though the crossing (+1/0) lies only 0.37 eV inside the valence band).", "At a charge of 0, it has 4 Cd at 2.52 to 2.55 Å, where Se had 4 Cd at 2.61 to 2.64 Å.", "These energies put the crystal 7 meV per atom above its competing phases, which is within the functional's error, so the chemical potentials are those at which those phases coexist.", "With the Fermi level at the valence-band top, the formation energy is 1.24 eV at a charge of +2. By these runs that charge is never stable, and in a larger cell the defect may not keep it.", "When neutral it costs about nothing, so it mixes freely with the host.", "At a charge of +1, where it isn't stable, the last carriers may be the band's own, which only so small a cell holds near the defect. An electron that might trap itself beside it wasn't sought. Only the nearest neighbours are listed, so longer bonds may be left out."]}, "run_times": {"this_property": ["Our DFT code, r²SCAN single point, 2 runs (10 atoms): 5 s (49 k-points) and 12 s (196 k-points) on 4 vCPUs (Intel Xeon).", "Our DFT code, r²SCAN single point with band energies, 3 runs (10 atoms): from 11 s (100 k-points, bands at 4 k-points) to 26 s (49 k-points, bands at 3 k-points) on 4 vCPUs (Intel Xeon), summing to 53 s.", "Our DFT code, HSE06 single point (10 atoms, 100 k-points): 60 s on 16 vCPUs (Intel Xeon).", "Our DFT code, r²SCAN DFPT Γ-point phonons, permittivity and Born charges with their ground state (10 atoms, 121 k-points, 864-point k-mesh for the field's response in a reduced basis): 24 min on 16 vCPUs (Intel Xeon).", "pydefect, finite-size charge corrections, 15 runs: 2 to 3 s each on 4 vCPUs (Intel Xeon), summing to 31 s.", "Its runs, timed or not, include those on the perfect crystal, and any on an element, but not those behind its hull of competing phases."]}}